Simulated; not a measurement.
{"formula": "ScOCl", "space_group": "Pmmn", "property": "point defect", "of": {"defect": "Zr on Sc's site"}, "method": {"name": "r²SCAN+rVV10 supercell at one k-point, searched from several starting structures in PBEsol, relaxed in VASP, given its energies by single points in our DFT code, corrected for its size, and set against HSE06's band edges", "program": "VASP 6.6.1 for the supercells' structures, with our DFT code for their energies, our DFT code for the band edges and the permittivity, and pydefect 0.10.1 for the correction", "known_error": "Twenty donors' levels were 0.15 eV from measured ones on average, but the seven deeper than 0.1 eV were 0.4 off and the worst 1.4; formation energies were 0.5 eV off for Schottky and Frenkel pairs, nearly all in halides, and a like calculation of neutral oxygen vacancies was 0.8 eV off. All those tests but the oxygen vacancies' had VASP's energies for the supercells, and not our DFT code's. The cells weren't relaxed again in our DFT code, which would usually change the energies only slightly. A capture's relaxation and emission peak are more sensitive to that."}, "notes": ["Charges from +1 to −3 were calculated, in a supercell of 48 atoms whose images lie 10.5 Å apart. There, at one mean-value k-point, away from Γ, VASP relaxed 20 defect structures with PBEsol, and then, with r²SCAN+rVV10, the best at each charge that the defect held. A relaxation stops, often at its first step in the second functional, once it is predicted to gain under 4 meV more in the first or 8 meV in the second, and that gain is counted. One that runs out of steps may have up to 50 meV left. The size correction (after Kumagai and Oba) uses a static permittivity of 4.5 to 12.5 by axis.", "The remaining notes are on the crystal's structure and ground state.", "The gap in r²SCAN+rVV10 is typically 20 to 30% too narrow, by our tests."], "caution": "Some of these results are doubtful; see the notes after them.", "values": {"host_band_gap_eV": 6.0, "stable_charges": [1, 0, -1, -2], "transition_levels": [{"charges": "+1/0", "above_valence_band_eV": 4.81, "below_conduction_band_eV": 1.19}, {"charges": "0/-1", "above_valence_band_eV": 5.33, "below_conduction_band_eV": 0.67}, {"charges": "-1/-2", "above_valence_band_eV": 5.74, "below_conduction_band_eV": 0.26}], "formation_energy_with_fermi_level_at_valence_band_top_eV": {"+1": -3.92, "0": 0.89, "-1": 6.22, "-2": 11.96, "-3": 18.03}, "formation_energy_with_fermi_level_in_mid_gap_eV": -0.92, "growth_for_these_energies": {"favours_the_defect": "most", "chemical_potentials_from_elements_at_0_K_eV": {"Zr": -0.49, "Sc": -1.7}, "in_equilibrium_with": ["solid ZrCl₂ from the Materials Project", "solid ZrO₂ from the Materials Project"]}, "unpaired_electrons": {"+1": 0, "0": 1, "-1": 2, "-2": 1}, "capture_of_a_carrier": {"charge_before": 0, "captures": "hole", "zero_phonon_line_eV": 4.81, "relaxation_energy_eV": 0.87, "mean_phonon_energy_meV": 60, "huang_rhys_factor": null, "classical_barrier_to_nonradiative_capture_eV": null, "emission_peak_if_radiative_eV": 3.93, "emission_width_at_300_K_eV": 0.6}}, "structure": {"origin_choice": 2, "cell": {"a": 3.46, "b": 3.941, "c": 8.097}, "sites": [["Sc", "2a", 0.25, 0.25, 0.1162], ["O", "2b", 0.25, 0.75, 0.0384], ["Cl", "2b", 0.25, 0.75, 0.6606]], "relaxed_in": "r²SCAN+rVV10", "starting_structure": "a calculated one from the Materials Cloud three-dimensional crystals database, as copied in the data set Massive Atomic Diversity"}, "ground_state": {"method": "r²SCAN+rVV10", "program": "our DFT code", "energy_above_hull_meV_per_atom": 18, "magnetic_order": "none"}, "notes_on_the_results": {"notes": ["Aligned by the mean electrostatic potential, HSE06's valence-band top lies 0.55 eV below r²SCAN+rVV10's, and its conduction-band bottom 0.63 eV above r²SCAN+rVV10's, whose gap is 4.81 eV with the supercell's settings. Unless it is said below, a deep level stays put while those edges move, so its depth changes by that edge's shift.", "The formation energies and levels are from single points in our DFT code with r²SCAN+rVV10, at the same k-point, on the structures that VASP relaxed: the perfect cell's and the defect's at charges of +1, 0, −1, −2 and −3. The elements' energies are our DFT code's too, as the chemical potentials are. The structures, the spins, the orbitals that decide which states count and the relaxation that follows a capture are VASP's. So are r²SCAN's own gap and band edges above, and the energy by which the perfect crystal traps a carrier, which therefore compares only roughly with the energies here.", "At a charge of +1, it has 4 O at 2.05 to 2.12 Å and 2 Cl at 2.50 Å, where Sc had 4 O at 2.07 to 2.14 Å and 2 Cl at 2.50 Å. At a charge of 0, with one unpaired electron and 70% of the atoms' spin on one Zr, it has 4 O at 2.08 to 2.26 Å and 2 Cl at 2.55 Å, where Sc had 4 O at 2.07 to 2.14 Å and 2 Cl at 2.50 Å. At a charge of −1, with two unpaired electrons and 54% of the atoms' spin on one Zr, it has 4 O at 2.13 to 2.38 Å and 2 Cl at 2.53 to 2.62 Å, where Sc had 4 O at 2.07 to 2.14 Å and 2 Cl at 2.50 Å. At a charge of −2, with one unpaired electron and 79% of the atoms' spin on one Zr and one Sc, it has 4 O at 2.13 to 2.47 Å and 2 Cl at 2.48 to 2.65 Å, where Sc had 4 O at 2.07 to 2.14 Å and 2 Cl at 2.50 Å, and lies 0.3 Å off the site.", "At a charge of 0 the defect can capture a hole from the valence-band top, which frees 4.81 eV. The atoms then move, by 1.7 amu^½ Å in mass-weighted distance, and give 0.87 eV to phonons, so the emission peaks at 3.93 eV. Of that relaxation, 0.34 eV is the correction for the cell's size, mostly for the ions' polarisation beyond it. The motion and its forces are only those within the cell. By the forces that set off that motion, the phonons' mean energy is 60 meV. That makes the band 0.54 eV wide at half its height in the cold, and 0.60 eV at 300 K. The classical barrier to capture and the Huang–Rhys factor are too sensitive to the small forces that were left on the initial structure to be given. Any error in HSE06's gap passes into these energies. Stiff modes rule the phonons' mean energy, so a Huang–Rhys factor made from it would be a lower bound. This isn't the light of a transition within Zr's own d or f shells, which wasn't calculated. The hole is taken from its band's edge, though by this method it first traps itself in this crystal, by 0.78 eV, which would lower the zero-phonon line by as much. In our tests in GaN, this method's emission peaks were 0.15 to 0.9 eV too low.", "Where Zr has a partly filled d or f shell, its levels are less sure, since r²SCAN misplaces such a shell. That near the conduction-band bottom, and at so high a charge, (−1/−2) may not lie in the gap at all, given the error of the correction for the cell's size.", "Cl₂ and O₂ are taken as no richer than at 1000 K and 1 bar, and all else is at 0 K. With the Fermi level less than 3.92 eV above the valence-band top, or less than 0.02 eV below the conduction-band bottom, its energy is below zero, so it would form until it had pushed the Fermi level back.", "At a charge of −3, where it isn't stable, the last carriers may be the band's own, which only so small a cell holds near the defect. The level (−1/−2) lies inside r²SCAN's own conduction band, and would leave the gap if it moved with that edge to HSE06's. By this method, the last electron at a charge of −1 and −2 is bound hardly more deeply, if at all, than one that traps itself in the perfect crystal, which gains 0.48 eV with its self-interaction avoided. So it may belong or pass to the host, and those charges may not be stable. Each charge's spin was chosen at a k-point that splits degenerate levels, and in PBEsol unless another came close there, so a higher one may be the true one. Only the nearest neighbours are listed, so longer bonds may be left out. HSE06 often makes so wide a gap too narrow, by a few tenths of an eV or, in the widest, by over 2 eV, so levels may lie further from one edge or both than is given, and one just inside the true gap may be missed. The edges' error also passes into the formation energies of charged states, and of those with a shallow or localised carrier.", "The remaining notes are on the crystal's structure and ground state.", "The crystal lies 18 meV per atom above another structure of this formula, one built by analogy with a form of YOCl, in space group R-3m."]}, "run_times": {"this_property": ["Our DFT code, r²SCAN single point, 2 runs (6 atoms): 5 s (80 k-points) and 8 s (336 k-points) on 4 vCPUs (AMD EPYC).", "Our DFT code, r²SCAN single point with band energies, 2 runs (6 atoms, 80 k-points): 5 s (bands at 4 k-points) and 9 s (bands at 127 k-points) on 4 vCPUs (AMD EPYC).", "Our DFT code, HSE06 single point with band energies (6 atoms, 64 k-points, bands at 3 k-points): 24 s on 16 vCPUs (Intel Xeon).", "Our DFT code, r²SCAN single point with band energies (6 atoms, 216 k-points, bands at 4 k-points): 6 s on 4 vCPUs (Intel Xeon).", "Our DFT code, r²SCAN DFPT Γ-point phonons, permittivity and Born charges with their ground state (6 atoms, 80 k-points, further k-points of its own for the field's response): 29 s on 4 vCPUs (Intel Xeon).", "pydefect, finite-size charge corrections, 23 runs: 1 to 3 s each on 4 vCPUs, summing to 47 s.", "Our DFT code, r²SCAN+rVV10 single point, 6 runs (48 atoms, 1 k-point): from 14 s (charged cell) to 55 s (spin-polarised, charged cell) on 4 vCPUs (Intel Xeon), summing to 3.6 min.", "Our DFT code, r²SCAN+rVV10 single point with band energies (6 atoms, 216 k-points, bands at 4 k-points): 10 s on 4 vCPUs (Intel Xeon).", "Its runs, timed or not, include those on the perfect crystal, and any on an element, but not those behind its hull of competing phases."]}}